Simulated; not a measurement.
{"formula": "LaAmBr4", "space_group": "C2/c", "property": "electric field gradients and quadrupole couplings", "method": {"name": "r²SCAN+rVV10", "program": "dft", "known_error": "In our tests on 74 crystals, none a known magnet or with a U, 83 quadrupole couplings lay typically 10% from the measured ones, but small ones can be far off, and in four salts with nearly degenerate d orbitals Fe's Mössbauer splittings were mostly 1.6 to 3 times too large."}, "notes": ["The gradients are for atoms at rest. Vzz is the tensor's principal value of largest size. A coupling is the size of eQVzz/h, for the isotope's tabulated quadrupole moment Q (Stone, IAEA, INDC(NDS)-0833, 2021). A site's number counts its element's sites in the structure's order.", "Spin–orbit coupling is left out, which can move the gradients at and beside Am. In our tests it moved some heavy elements' by next to nothing, and Bi's in Bi₂Se₃ by over half.", "The gradients are those of the magnetic state, whose order, uneven filling of the orbitals or slight distortion can give a site a gradient or an asymmetry that the structure's symmetry forbids. Where it makes a site's atoms differ, the largest is given. An NQR line leaves out the hyperfine field of that order, which would split it.", "The remaining notes are on the crystal's structure and ground state.", "Nearly all the compounds of Am from which the hull is built are copies of like elements' compounds, so a missing competing phase is likelier than usual.", "In our tests against measurement, r²SCAN bound trivalent americium too weakly, by about 0.8 eV for each Am atom, and tetravalent by 0.4. So it can make americium divalent where it really isn't.", "r²SCAN puts the filled 5f levels of americium too high and the empty ones too low, so the real gap may be much wider than r²SCAN's, as it was by 1.5 to 2 eV in our tests of three dioxides.", "The ground state's two gaps alone don't show whether spin–orbit coupling has inverted the bands.", "r²SCAN+rVV10 can choose the wrong magnetic order, or give one to a crystal that really has none."], "caution": "Some of these results are doubtful; see the notes after them.", "structure": {"cell": {"a": 9.518, "b": 13.528, "c": 7.071, "beta": 125.57}, "sites": [["La", "4e", 0, 0.003, 0.25], ["Am", "4e", 0, 0.6341, 0.25], ["Br", "8f", 0.1224, 0.1812, 0.0854], ["Br", "8f", 0.1894, 0.4386, 0.2563]], "relaxed_in": "r²SCAN+rVV10", "starting_structure": "a guess, made by putting other elements into another crystal's structure, with its cell estimated from like compounds, by learned potentials and a fit to DFT's volumes"}, "values": {"sites": {"La": {"Vzz_1e21_V_per_m2": -8.94, "asymmetry": 0.5, "isotope": "139La", "quadrupole_coupling_size_MHz": 44.5, "highest_NQR_line_MHz": 9.29}, "Am": {"Vzz_1e21_V_per_m2": null}, "Br1": {"Vzz_1e21_V_per_m2": 3.7, "asymmetry": 0.69, "isotope": "79Br", "quadrupole_coupling_size_MHz": 27.6, "highest_NQR_line_MHz": 14.9}, "Br2": {"Vzz_1e21_V_per_m2": -7.26, "asymmetry": 0.84, "Vzz_axis": "at 87° to its shortest bond (to Am)", "isotope": "79Br", "quadrupole_coupling_size_MHz": 54.2, "highest_NQR_line_MHz": 30.1}}}, "ground_state": {"method": "r²SCAN+rVV10", "program": "dft", "energy_above_hull_meV_per_atom": 0, "magnetic_order": "antiferromagnetic"}, "notes_on_the_results": {"notes": ["In 10²¹ V/m², Vzz comes out as +9.32 (asymmetry 0.70) at Am. That isn't given as a value, since the f shell may be partly filled, and this calculation can't be relied on for which of its orbitals are filled.", "By Löwdin's projections, Br1's p orbital along the axis of Vzz holds 1.75 electrons, and the two across it 1.80 each on average; Br2's p orbital along the axis of Vzz holds 1.83 electrons, and the two across it 1.75 each on average. These counts move charge from anions to cations, so they compare only between sites with like neighbours, and to about 0.03 electron. In our tests an imbalance of under 0.2 electron followed the gradient poorly.", "Where the asymmetry is near 1, Vzz's sign and axis say little."]}, "run_times": {"this_property": ["r²SCAN+rVV10 single point with electric field gradients (24 atoms, 126 k-points, spin-polarised): 3.5 min on 16 vCPUs (Intel Xeon).", "r²SCAN+rVV10 single point (24 atoms, 126 k-points, spin-polarised): 4.9 min on 16 vCPUs (Intel Xeon).", "Together these used 2.2 vCPU-hours."]}}